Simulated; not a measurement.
{"formula": "La2AgAu6", "space_group": "P-3m1", "property": "plasma frequency and Fermi velocity", "method": {"name": "r²SCAN", "program": "The DFT code and BoltzTraP2 26.3.1", "known_error": "In our tests on 28 metals, its plasma frequencies missed the measured ones by 13% in the median and were mostly too high, most of all in the magnets Fe and FeSn, at 1.7 and 2.6 times the measured."}, "notes": ["BoltzTraP2 interpolated the bands from 2189 irreducible k-points. The sums over the Fermi surface are at 300 K, without spin–orbit coupling. The plasma frequency is Drude's, unscreened. All electrons are taken to have one mean free path λ, which isn't calculated. Correlations that make electrons heavier are left out."], "structure": {"cell": {"a": 6.436, "c": 5.587}, "sites": [["La", "2d", "1/3", "2/3", 0.1734], ["Ag", "1a", 0, 0, 0], ["Au", "6i", 0.1841, 0.8159, 0.6789]], "relaxed_in": "r²SCAN", "starting_structure": "a calculated one from the Alexandria database"}, "values": {"plasma_frequency_eV": 4.4, "rms_fermi_velocity_1e5_m_per_s": 6.12, "resistivity_times_mean_free_path_1e-16_ohm_m2": 16.7, "lowest_plasma_frequency_eV": 3.84, "highest_plasma_frequency_eV": 4.65, "resistivity_times_mean_free_path_along_best_axis_1e-16_ohm_m2": 15.4, "resistivity_times_mean_free_path_along_worst_axis_1e-16_ohm_m2": 19.9}, "ground_state": {"method": "r²SCAN", "program": "dft", "energy_above_hull_meV_per_atom": 88, "magnetic_order": "none"}, "notes_on_the_results": {"notes": ["The plasma frequency is 4.65 eV in the ab plane and 3.84 along c, with a root mean square of 4.40. On their own k-mesh, these sums have 0.44 states per eV and atom at the Fermi level.", "The resistivity times λ is 15.4 × 10⁻¹⁶ Ω m² in the ab plane and 19.9 along c, with a harmonic mean of 16.7."]}, "run_times": {"this_property": ["r²SCAN single point with band energies (9 atoms, 252 k-points, bands at 56 k-points): 26 s on 4 vCPUs (Intel Xeon).", "r²SCAN single point with band energies, 10 runs (9 atoms, 252 k-points): from 8 s (bands at 138 k-points) to 25 s (bands at 320 k-points) on 16 vCPUs (AMD EPYC), summing to 3.3 min.", "BoltzTraP2, band interpolation and Boltzmann transport, 5 runs (9 atoms): from 5 s (5 bands, 56 irreducible k-points) to 36 s (6 bands, 2,189 irreducible k-points) on 4 vCPUs (AMD EPYC), summing to 64 s.", "Together these used 59 vCPU-minutes."]}}